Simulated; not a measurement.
{"film": "amorphous SiO₂", "gas": "H₂", "method": "Plane-wave PAW DFT in VASP 6.6.1, at Γ, in fixed periodic cells with one neutral molecule or atom of the gas. The learned potential PET-MAD-S 1.6, with D3, proposed the sites and paths, and chose the optimiser's steps. Any structure here was then relaxed on r²SCAN+rVV10's own forces, with a cutoff of 400 eV and VASP's standard PAW datasets for most non-metals. Those settings also gave the vibrations, and leave multiple bonds such as N₂'s about 1% too long. Energies are single points at those structures, with more accurate datasets and a cutoff of 600 eV, in r²SCAN+rVV10, rev-vdW-DF2, PBE0-D3(BJ) and r²SCAN. The last lacks long-range dispersion, and any of them may prefer another site or path than the first's. Spin is assumed to be absent. Energies have no zero-point or thermal term, unless they say so.", "cells": "The film is modelled by 6 periodic cells, with no surface, which were chosen from 12 for a low energy, a wide gap and few dangling bonds. First the learned potential PET-MAD-S 1.6 quenched them from the melt at a median of about 80 K/ps, with springs to keep hot anions from pairing. r²SCAN, in an earlier build of our DFT code, then aged each by keeping whichever of over 100 local disturbances lowered it, and r²SCAN+rVV10 relaxed it to zero stress. This case tried 5 of them, with their atoms relaxed again in VASP.", "check_against_measurements": "This case is in the set that passed. r²SCAN+rVV10's medians, with zero-point energy, were compared with measurements by marks that were set beforehand. Plain, melt-quenched amorphous SiO₂ passes, against silica glass. For He, Ne, H₂, O₂, Ar and N₂ the barriers to diffusion are off by 0.11 eV (14%) on average, and the permeabilities, at 200 to 1,000 °C, by a factor of 5. With Kr too, the permeabilities' activation energies are off by 0.16 eV (19%). Ar's barriers are too high, and O₂'s and N₂'s too low. SiO₂ of ordinary density that was built by bond switching is too open: its permeabilities are about 30 times too high, and their activation energies just miss their mark of 25%. A looser set of four barriers to diffusion, whose real films may differ from these cells, is off by 44%, and misses its mark of 35%. He's in amorphous ZrSiO₄ is within 1%, and water's is too low by under 10% in SiO₂ and by about a quarter in porous SiCOH, but H₂'s in hydrogenated carbon is six times too high. Against membranes that probably have pores or defects, with no mark, the activation energies of He and H₂ in SiC:H are six to eight times too high, and in the most methylated SiCOH, He's is about 20% too high and CO₂'s a third of the measured one. So a deposited film may pass a gas far more easily than these cells do.", "known_errors": "These are of the barrier to permeation in r²SCAN+rVV10, with percentages of the values' mean size. A case's cells scatter by 0.42 eV (37%) on average, as a standard deviation, so a median of five is itself rough. In cells of 22 films, nearly all of light elements, eight k-points or single points in a second code (our DFT code) each moved it by under 0.01 eV (under 1%) on average. Relaxing at the final settings moved it by 0.02 eV (1%), mostly through one cell that fell by a fifth. In the learned potential, eight copies of the cell with one molecule lowered it by 0.04 eV (3%) on average, and by up to 0.12 eV, in the 20 that converged. A harder search from another seed gave the same value, to 0.03 eV, in 24 of 28 cells, a lower one in two, a higher one in one, and no path in one. ", "film_alone": {"atoms_in_a_cell": {"O": 72, "Si": 36}, "density_g_per_cm3": 2.27, "median_gap_at_Γ_eV": {"r²SCAN+rVV10": 6.23, "rev-vdW-DF2": 5.43, "PBE0-D3(BJ)": 8.24, "r²SCAN": 6.36}}, "definitions": "A cell's path is the lowest that was found on which the gas can go on without end, in any one direction, through the periodic film. A window is a narrow place between two voids, and a top is a maximum of the energy along a path. The barrier to permeation is the highest top's energy minus the free gas's, and is negative where the whole path lies below that. The barrier to diffusion is that top's energy minus the cell's lowest site's, for a gas that has come to equilibrium among the sites. The gas has to stay whole, with no new covalent bond, though it may bind to a metal's ion, and H₂O, NH₃, HF and H₂ to any cation. Nothing here includes pinholes, cracks, grain boundaries, pores wider than a cell or transport after a reaction, any of which can carry far more in a real film. The potential searched the windows, dropping any hop in which the gas reacts, and it alone shows that a path joins up. DFT converged those of its tops that could be the highest, and their rivals, and then relaxed to both sides of the highest. A ring is a loop of the film's bonds at that top. The gas is followed in straight lines from the top to the minima on both sides, and may cross the smallest ring well before or after the top, which counts only if that ring is still whole. A larger ring is also named if one was found around the gas at the top. A top's lowest vibration is taken for the one along the path, and is left out. The gas's vibrations are harmonic, with the film held. One whose force constant is negative or under 0.05 eV/Å² is listed as soft, and is raised to that wherever it's used. The film's strain energy is that of its atoms as they stand, with the gas taken away, minus the relaxed film's. Two of the film's atoms count as bonded up to 0.33 Å beyond their covalent radii's sum, but not a metal to a metal, Si or Ge, nor two cations that only share an edge. A bond is listed as broken or made only if their distance also changes by more than 0.5 Å.", "cells_with_a_value": 5, "doubts": ["Some of these results are doubtful; see the notes after them."], "median_barrier_to_permeation_eV": {"r²SCAN+rVV10": 0.27, "rev-vdW-DF2": 0.32, "PBE0-D3(BJ)": 0.26, "r²SCAN": 0.37}, "methods_with_dispersion_agree_on_that": {"on_the_sign": true, "spread_eV": 0.06, "as_a_percent_of_r²SCAN+rVV10's": 22}, "median_barrier_to_diffusion_eV": {"r²SCAN+rVV10": 0.39, "rev-vdW-DF2": 0.45, "PBE0-D3(BJ)": 0.41, "r²SCAN": 0.41}, "r²SCAN+rVV10's_medians_with_the_gas's_zero-point_energy_eV": {"permeation": 0.37, "diffusion": 0.45}, "rough_permeability": {"about": "By transition-state theory at each cell's highest top alone: (kT/h) × (q_top/q_gas) × exp(−E/kT) × L²/(3V) ÷ RT. E is the barrier to permeation with no zero-point energy, L the path's repeat and V the cell's volume. q_top is the partition function of the gas's vibrations there, less the lowest, and q_gas the free ideal gas's in a unit volume, both from the bottoms of their wells. Every method takes r²SCAN+rVV10's vibrations. For a dilute gas, the flux through a film is this times the difference in pressure, divided by the thickness. It leaves out other paths and tops, tunnelling, the film's own motion and any change in the film on heating. It's therefore uncertain by a power of ten at best, and by many where the barrier is high, the film is cold or the cells differ.", "median_log10_of_mol_per_m_s_Pa": {"25 °C": {"r²SCAN+rVV10": -18.9, "rev-vdW-DF2": -20.0, "PBE0-D3(BJ)": -18.7, "r²SCAN": -20.6}, "200 °C": {"r²SCAN+rVV10": -16.7, "rev-vdW-DF2": -17.4, "PBE0-D3(BJ)": -16.6, "r²SCAN": -17.8}, "400 °C": {"r²SCAN+rVV10": -15.6, "rev-vdW-DF2": -16.1, "PBE0-D3(BJ)": -15.5, "r²SCAN": -16.3}, "900 °C": {"r²SCAN+rVV10": -14.3, "rev-vdW-DF2": -14.5, "PBE0-D3(BJ)": -14.2, "r²SCAN": -14.7}}, "r²SCAN+rVV10's_in_each_cell": {"25 °C": [-18.9, -19.6, -18.8, -13.0, -19.6], "200 °C": [-16.7, -17.1, -16.7, -12.7, -17.1], "400 °C": [-15.5, -15.8, -15.6, -12.5, -15.7], "900 °C": [-14.3, -14.4, -14.4, -12.1, -14.3]}}, "by_cell": {"cell 1": {"search": "The potential tried 74 windows and relaxed 40 hops among 37 sites, in 21,536 force calls. The path repeats after 11.4 Å. DFT was run at 1 of its 9 tops, and at 5 of rival paths.", "highest_top": {"energy_above_the_free_gas_eV": {"r²SCAN+rVV10": 0.27, "rev-vdW-DF2": 0.32, "PBE0-D3(BJ)": 0.26, "r²SCAN": 0.37}, "r²SCAN+rVV10": {"it_is": "a converged saddle", "zero-point_energy_above_the_free_gas's_eV": 0.11, "gas's_wavenumbers_per_cm": [260, 340, 410, 670, 4420], "gas's_bonds_Å": [0.741], "nearest_contacts_Å": "H···O 2.40, H···O 2.44, H···O 2.72, H···Si 2.84, H···O 2.85, H···Si 2.86", "gas's_Bader_charge": 0.0, "from_its_centre_to_the_untouched_film's_nearest_atom_Å": 2.05, "film's_largest_move_Å": "O 0.47", "film's_strain_energy_eV": 0.16, "film's_bonds_changed": "none", "gas's_atoms_from_its_centre_Å": "H 0.35 -0.01 -0.12; H -0.35 0.01 0.12", "film's_atoms_within_4_Å_of_that_centre": "O 0.07 1.94 -1.51; O -0.06 -1.60 1.93; O -0.94 -0.40 -2.50; O 1.08 0.83 2.50; Si 1.19 -0.76 2.50; O -0.13 -2.86 -0.43; Si -0.83 -2.65 0.99; Si -0.80 1.21 -2.65; O 0.57 2.86 0.89; O 2.45 -1.08 1.54; Si 0.21 2.17 2.29; O -2.33 -2.06 0.80; O -1.36 1.69 2.42; Si 0.03 3.26 -0.58; O 2.15 -2.41 -1.51; Si 0.75 -3.20 -1.73; O -2.27 1.84 -2.56"}}, "barrier_to_diffusion_eV": {"r²SCAN+rVV10": 0.39, "rev-vdW-DF2": 0.45, "PBE0-D3(BJ)": 0.41, "r²SCAN": 0.41}, "the_step_across_that_top_in_r²SCAN+rVV10": {"gas's_move_Å": 5.0, "film's_largest_move_Å": 0.1, "smallest_ring_found_that_the_gas_passes_through": "Si₇O₇", "top_above_the_minima_on_its_two_sides,_at_the_relaxations'_settings_eV": [0.27, 0.37]}}, "cell 2": {"search": "The potential tried 71 windows and relaxed 17 hops among 43 sites, in 12,738 force calls. The path repeats after 11.6 Å. DFT was run at 1 of its 5 tops, and at 0 of rival paths.", "highest_top": {"energy_above_the_free_gas_eV": {"r²SCAN+rVV10": 0.31, "rev-vdW-DF2": 0.37, "PBE0-D3(BJ)": 0.28, "r²SCAN": 0.4}, "r²SCAN+rVV10": {"it_is": "a converged saddle", "zero-point_energy_above_the_free_gas's_eV": 0.11, "gas's_wavenumbers_per_cm": [190, 370, 490, 740, 4460], "gas's_bonds_Å": [0.739], "nearest_contacts_Å": "H···O 2.18, H···O 2.19, H···O 2.45, H···O 2.55, H···Si 2.63, H···O 2.79", "gas's_Bader_charge": 0.0, "from_its_centre_to_the_untouched_film's_nearest_atom_Å": 2.25, "film's_largest_move_Å": "O 0.15", "film's_strain_energy_eV": 0.08, "film's_bonds_changed": "none", "gas's_atoms_from_its_centre_Å": "H -0.29 -0.21 0.06; H 0.29 0.21 -0.06", "film's_atoms_within_4_Å_of_that_centre": "O 2.33 -0.55 0.01; O -2.34 0.48 -0.27; O 0.59 -2.50 0.06; O -0.71 2.39 0.79; Si -1.70 1.96 -0.41; O -0.83 2.11 -1.78; Si 2.16 -2.16 -0.18; O 2.43 1.99 -0.86; Si 3.18 0.81 -0.03; Si -0.21 2.71 2.28; O 1.32 2.26 2.49; Si -0.49 -3.65 -0.23; O -1.80 -3.08 -0.97; Si -3.69 -0.30 -0.72; O -1.18 1.88 3.24; O -1.48 0.47 -3.68; Si -0.89 1.94 -3.37"}}, "barrier_to_diffusion_eV": {"r²SCAN+rVV10": 0.42, "rev-vdW-DF2": 0.51, "PBE0-D3(BJ)": 0.41, "r²SCAN": 0.44}, "the_step_across_that_top_in_r²SCAN+rVV10": {"gas's_move_Å": 5.4, "film's_largest_move_Å": 0.1, "smallest_ring_found_that_the_gas_passes_through": "Si₉O₉", "top_above_the_minima_on_its_two_sides,_at_the_relaxations'_settings_eV": [0.42, 0.38]}}, "cell 3": {"search": "The potential tried 71 windows and relaxed 15 hops among 36 sites, in 11,337 force calls. The path repeats after 12.0 Å. DFT was run at 2 of its 5 tops, and at 0 of rival paths.", "highest_top": {"energy_above_the_free_gas_eV": {"r²SCAN+rVV10": 0.24, "rev-vdW-DF2": 0.31, "PBE0-D3(BJ)": 0.24, "r²SCAN": 0.34}, "r²SCAN+rVV10": {"it_is": "a converged saddle", "zero-point_energy_above_the_free_gas's_eV": 0.12, "gas's_wavenumbers_per_cm": [270, 430, 570, 650, 4460], "gas's_bonds_Å": [0.739], "nearest_contacts_Å": "H···O 2.42, H···O 2.49, H···O 2.52, H···O 2.52, H···O 2.55, H···Si 2.78", "gas's_Bader_charge": 0.01, "from_its_centre_to_the_untouched_film's_nearest_atom_Å": 2.3, "film's_largest_move_Å": "O 0.24", "film's_strain_energy_eV": 0.04, "film's_bonds_changed": "none", "gas's_atoms_from_its_centre_Å": "H -0.18 -0.09 -0.31; H 0.18 0.09 0.31", "film's_atoms_within_4_Å_of_that_centre": "O -1.93 1.52 0.54; O 0.32 -1.97 1.57; O 1.99 -1.55 -0.35; O 1.76 0.68 -1.77; O -0.61 1.88 -1.77; O -2.15 -0.99 1.48; Si -2.06 0.59 1.87; Si 0.99 2.09 -1.66; Si -1.24 -2.31 1.34; O 1.32 2.75 -0.19; Si 2.74 -0.51 -1.29; O -0.81 0.72 2.91; Si 1.80 -2.33 1.03; Si -1.91 2.32 -0.87; O -1.48 -3.00 -0.10"}}, "barrier_to_diffusion_eV": {"r²SCAN+rVV10": 0.38, "rev-vdW-DF2": 0.45, "PBE0-D3(BJ)": 0.4, "r²SCAN": 0.38}, "the_step_across_that_top_in_r²SCAN+rVV10": {"gas's_move_Å": 4.4, "film's_largest_move_Å": 0.1, "smallest_ring_found_that_the_gas_passes_through": "Si₆O₆", "top_above_the_minima_on_its_two_sides,_at_the_relaxations'_settings_eV": [0.32, 0.29]}}, "cell 4": {"search": "The potential tried 70 windows and relaxed 17 hops among 41 sites, in 9,343 force calls. The path repeats after 12.0 Å. DFT was run at 6 of its 7 tops, and at 1 of rival paths.", "highest_top": {"energy_above_the_free_gas_eV": {"r²SCAN+rVV10": -0.01, "rev-vdW-DF2": 0.01, "PBE0-D3(BJ)": -0.04, "r²SCAN": 0.07}, "r²SCAN+rVV10": {"it_is": "a converged saddle", "zero-point_energy_above_the_free_gas's_eV": 0.06, "gas's_wavenumbers_per_cm": [130, 190, 260, 450, 4400], "gas's_bonds_Å": [0.743], "nearest_contacts_Å": "H···O 2.39, H···O 2.56, H···O 2.57, H···O 2.97, H···Si 3.03, H···Si 3.17", "gas's_Bader_charge": 0.0, "from_its_centre_to_the_untouched_film's_nearest_atom_Å": 2.6, "film's_largest_move_Å": "O 0.10", "film's_strain_energy_eV": 0.01, "film's_bonds_changed": "none", "gas's_atoms_from_its_centre_Å": "H 0.04 -0.25 -0.27; H -0.04 0.25 0.27", "film's_atoms_within_4_Å_of_that_centre": "O 1.90 -1.10 -1.51; O -2.30 0.00 1.47; O -1.35 2.36 0.90; O 2.89 0.71 0.40; Si -2.70 1.48 1.01; Si 3.16 -0.34 -0.83; O -2.34 -2.44 0.69; Si -2.48 -1.51 1.99; O -2.35 -1.85 -1.95; O -0.04 -1.83 -3.19; Si 1.55 -1.71 -3.00; O -1.31 -1.96 2.99; O -3.48 1.58 -0.41; Si -0.83 3.77 0.30; O 0.77 3.86 0.08"}}, "barrier_to_diffusion_eV": {"r²SCAN+rVV10": 0.11, "rev-vdW-DF2": 0.13, "PBE0-D3(BJ)": 0.1, "r²SCAN": 0.11}, "the_step_across_that_top_in_r²SCAN+rVV10": {"gas's_move_Å": 3.9, "film's_largest_move_Å": 0.0, "smallest_ring_found_that_the_gas_passes_through": "Si₉O₉", "top_above_the_minima_on_its_two_sides,_at_the_relaxations'_settings_eV": [0.06, 0.11]}}, "cell 5": {"search": "The potential tried 72 windows and relaxed 18 hops among 28 sites, in 12,921 force calls. The path repeats after 11.9 Å. DFT was run at 2 of its 6 tops, and at 1 of rival paths.", "highest_top": {"energy_above_the_free_gas_eV": {"r²SCAN+rVV10": 0.32, "rev-vdW-DF2": 0.36, "PBE0-D3(BJ)": 0.28, "r²SCAN": 0.41}, "r²SCAN+rVV10": {"it_is": "a converged saddle", "zero-point_energy_above_the_free_gas's_eV": 0.11, "gas's_wavenumbers_per_cm": [200, 300, 500, 640, 4480], "gas's_bonds_Å": [0.737], "nearest_contacts_Å": "H···O 2.11, H···O 2.29, H···O 2.32, H···O 2.68, H···O 2.82, H···Si 2.96", "gas's_Bader_charge": 0.0, "from_its_centre_to_the_untouched_film's_nearest_atom_Å": 2.27, "film's_largest_move_Å": "O 0.18", "film's_strain_energy_eV": 0.09, "film's_bonds_changed": "none", "gas's_atoms_from_its_centre_Å": "H -0.32 0.19 -0.03; H 0.32 -0.19 0.03", "film's_atoms_within_4_Å_of_that_centre": "O -1.31 1.65 -1.17; O -0.44 -2.36 0.37; O 2.16 0.62 1.12; O 1.03 2.46 -0.48; O -1.35 -1.68 -2.20; Si 2.22 2.12 0.54; O 1.73 -1.80 1.87; Si -0.19 2.78 -1.47; Si -1.21 -2.79 -1.01; Si 0.80 -2.96 1.25; Si 2.37 -0.41 2.34; Si -2.88 1.55 -1.52; O 1.87 -2.67 -2.03; O -3.20 0.19 -2.28; O 0.33 2.62 -3.00"}}, "barrier_to_diffusion_eV": {"r²SCAN+rVV10": 0.46, "rev-vdW-DF2": 0.51, "PBE0-D3(BJ)": 0.44, "r²SCAN": 0.46}, "the_step_across_that_top_in_r²SCAN+rVV10": {"gas's_move_Å": 4.3, "film's_largest_move_Å": 0.1, "smallest_ring_found_that_the_gas_passes_through": "Si₇O₇", "top_above_the_minima_on_its_two_sides,_at_the_relaxations'_settings_eV": [0.45, 0.37]}}}, "notes_on_the_results": {"doubts": ["In cell 4, r²SCAN+rVV10 confirmed no saddle at 1 of the path's tops, and slid well aside and below the proposal there, so the value may be too low."]}, "run_times": ["r²SCAN+rVV10 relaxation and vibrations of the free gas, in VASP (2 atoms): 198 s on 16 vCPUs (AMD EPYC).", "single points in r²SCAN+rVV10, then rev-vdW-DF2, then r²SCAN, then PBE0-D3(BJ), in VASP, 16 runs (2 to 110 atoms): 162 to 1,632 s each on 16 vCPUs (AMD EPYC, Intel Xeon).", "r²SCAN+rVV10 relaxation of the film alone, in VASP, 6 runs (108 atoms): 171 to 311 s each on 16 vCPUs (AMD EPYC, Intel Xeon).", "the search for sites and paths with the learned potential PET-MAD-S 1.6, 5 runs (110 atoms): 1,654 to 3,998 s each on 16 vCPUs (AMD EPYC).", "r²SCAN+rVV10 relaxation of the gas at a site, in VASP, 20 runs (110 atoms): 127 to 535 s each on 16 vCPUs (AMD EPYC, Intel Xeon).", "r²SCAN+rVV10 search for the saddle at a top, in VASP, 19 runs (110 atoms): 266 to 1,487 s each on 16 vCPUs (AMD EPYC, Intel Xeon).", "r²SCAN+rVV10 relaxations from both sides of the highest top, in VASP, 5 runs (110 atoms): 741 to 1,457 s each on 16 vCPUs (AMD EPYC).", "single points in r²SCAN+rVV10, in VASP, 10 runs (108 atoms): 217 to 325 s each on 16 vCPUs (AMD EPYC, Intel Xeon).", "r²SCAN+rVV10 vibrations of the gas in the held film, in VASP, 10 runs (110 atoms): 493 to 1,008 s each on 16 vCPUs (AMD EPYC, Intel Xeon)."]}